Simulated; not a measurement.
{"formula": "SrCoO3", "space_group": "Cmc2_1", "property": "electric field gradients and quadrupole couplings", "method": {"name": "r²SCAN+U (U = 2.3 eV on Co)", "program": "dft", "known_error": "In our tests on 74 crystals, none a known magnet or with a U, 83 quadrupole couplings lay typically 10% from the measured ones, but small ones can be far off, and in four salts with nearly degenerate d orbitals Fe's Mössbauer splittings were mostly 1.6 to 3 times too large."}, "notes": ["The gradients are for atoms at rest. Vzz is the tensor's principal value of largest size. A coupling is the size of eQVzz/h, for the isotope's tabulated quadrupole moment Q (Stone, IAEA, INDC(NDS)-0833, 2021). A site's number counts its element's sites in the structure's order.", "At Sr, O1, O2, O3, O4 and O5, a coarser mesh of k-points may change the gradient by up to a quarter, or by 0.04 × 10²¹ V/m² where it is small.", "The gradients are those of the magnetic state, whose order, uneven filling of the orbitals or slight distortion can give a site a gradient or an asymmetry that the structure's symmetry forbids. Where it makes a site's atoms differ, the largest is given. An NQR line leaves out the hyperfine field of that order, which would split it.", "The remaining notes are on the crystal's structure and ground state.", "A real form can lie above another if it is made at high pressure or temperature. DFT can also misrank two forms, as r²SCAN puts rutile above anatase, and hcp Co above bcc.", "r²SCAN+U can choose the wrong magnetic order, or give one to a crystal that really has none.", "With a U, an order of the d orbitals can distort a crystal far more than it really does."], "caution": "The crystal's structure or ground state is in some doubt; see the notes after the results.", "structure": {"cell": {"a": 7.646, "b": 10.923, "c": 5.463}, "sites": [["Sr", "8b", 0.2455, 0.1255, 0], ["Co", "4a", 0, 0.1246, 0.4972], ["Co", "4a", 0, 0.3752, 0.001], ["O", "4a", 0, 0.0038, 0.7591], ["O", "4a", 0, 0.2518, 0.2488], ["O", "4a", 0, 0.2621, 0.7645], ["O", "4a", 0, 0.496, 0.2242], ["O", "8b", 0.2333, 0.1268, 0.5047]], "relaxed_in": "r²SCAN+U (U = 2.3 eV on Co)", "starting_structure": "a calculated one from the Materials Project"}, "values": {"sites": {"Sr": {"Vzz_1e21_V_per_m2": -1.55, "asymmetry": 0.26, "isotope": "87Sr", "quadrupole_coupling_size_MHz": 11.4, "highest_NQR_line_MHz": 1.9}, "Co1": {"Vzz_1e21_V_per_m2": 9.28, "asymmetry": 0.18, "Vzz_axis": "along a (towards a neighbouring O)", "isotope": "59Co", "quadrupole_coupling_size_MHz": 94.2, "highest_NQR_line_MHz": 20.1}, "Co2": {"Vzz_1e21_V_per_m2": 8.49, "asymmetry": 0.09, "Vzz_axis": "towards a neighbouring O", "isotope": "59Co", "quadrupole_coupling_size_MHz": 86.2, "highest_NQR_line_MHz": 18.5}, "O1": {"Vzz_1e21_V_per_m2": 17.9, "asymmetry": 0.02, "isotope": "17O", "quadrupole_coupling_size_MHz": 11.1, "highest_NQR_line_MHz": 3.33}, "O2": {"Vzz_1e21_V_per_m2": 16.7, "asymmetry": 0.04, "isotope": "17O", "quadrupole_coupling_size_MHz": 10.4, "highest_NQR_line_MHz": 3.11}, "O3": {"Vzz_1e21_V_per_m2": 10.5, "asymmetry": 0.17, "isotope": "17O", "quadrupole_coupling_size_MHz": 6.5, "highest_NQR_line_MHz": 1.94}, "O4": {"Vzz_1e21_V_per_m2": 9.86, "asymmetry": 0.12, "isotope": "17O", "quadrupole_coupling_size_MHz": 6.11, "highest_NQR_line_MHz": 1.83}, "O5": {"Vzz_1e21_V_per_m2": 10.4, "asymmetry": 0.14, "isotope": "17O", "quadrupole_coupling_size_MHz": 6.46, "highest_NQR_line_MHz": 1.93}}}, "ground_state": {"method": "r²SCAN+U", "program": "dft", "energy_above_hull_meV_per_atom": 56, "magnetic_order": "ferromagnetic"}, "notes_on_the_results": {"notes": ["By Löwdin's projections, Co1's d orbitals hold 6.93 electrons, and dxy + dx²−y² − (dxz + dyz)/2 − dz² is +0.60, with z along the axis of Vzz; Co2's d orbitals hold 6.94 electrons, and dxy + dx²−y² − (dxz + dyz)/2 − dz² is +0.60, with z along the axis of Vzz. These counts move charge from anions to cations, so they compare only between sites with like neighbours, and to about 0.03 electron. A positive imbalance makes Vzz more positive, but uneven p orbitals, which aren't counted, often outweigh it.", "The remaining notes are on the crystal's structure and ground state.", "The crystal's relaxation began in space group Amm2 with 20 atoms in the primitive cell, and didn't keep that symmetry.", "Another structure of this formula, one built by analogy with a form of BaSr₃Co₄O₁₂, in space group Pnma, lies 53 meV per atom below the crystal.", "The electrons with a U may settle in several states, and this is the lowest that a search found in this cell.", "The crystal comes out as a metal with its U, which suits insulators: a U favours moments, and an order of charges or orbitals that would open a gap can be missed."]}, "run_times": {"this_property": ["r²SCAN+U single point with electric field gradients, 2 runs (20 atoms, spin-polarised): 75 s (420 k-points) and 2.1 min (900 k-points) on 16 vCPUs.", "r²SCAN+U single point (20 atoms, 448 k-points, spin-polarised): 1.7 min on 16 vCPUs (AMD EPYC).", "Together these used 81 vCPU-minutes."]}}